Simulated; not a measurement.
{"title": "A matched pair for the selective deposition of Ru: Ru(cymene)(chd), with no inhibitor, on Mo(110) and on SiO₂", "precursor": "Ru(cymene)(chd) [(1,3-cyclohexadiene)(p-cymene)ruthenium]", "co-reactant": "H₂ [hydrogen]", "series": ["Selective deposition: Ru(cymene)(chd) [(1,3-cyclohexadiene)(p-cymene)ruthenium], with no inhibitor, on two surfaces. The first is each member in turn, and the second is amorphous SiO₂ with 4.1 OH per nm²", "Selective deposition: each precursor, with no inhibitor, on two surfaces. The first is bare Mo(110), and the second is amorphous SiO₂ with 4.1 OH per nm²"], "method": "Plane-wave PAW DFT, on periodic slabs. Learned potentials quenched any glass and proposed the poses and paths, and r²SCAN+rVV10 refined the lowest, so it gives the structures, bond lengths and charges. The other functionals' energies are single points on those structures, with hybrids only where the slab has a gap. A lower pose or path may exist, and only a few sorts of first reaction were searched.", "known_errors": "Such calculations failed our test of whether they predict a measured selectivity. A kinetic rule, which we fixed beforehand, turned their energies into a call of growth on one surface, on the other, or with no selectivity. It was right for 22 of 50 published cases (44%), where always saying “no selectivity” is right for 25. Of the 25 selective cases it got 6 and had 3 backwards, and it called 9 of the other 25 selective. Where all the functionals agreed it was right for 19 of 38. On 24 further cases it got 11, as does that same guess. This tests the slabs, the energies and that rule together, and says nothing of any one energy's accuracy. The simpler comparisons of rates that are given here weren't tested themselves, and neither they nor the methods' agreement should be read as a forecast of whether or where a film grows. Each surface is one small, ideal patch, which is taken to stay as it is. A rate is that of the most reactive site that was found, however scarce, so a face with few such sites can seem as reactive as one with many. Steps, grain boundaries, dirt, later reactions, the precursor's decomposition in the gas and the growth of nuclei are left out, so a ratio of first steps' rates isn't a film's selectivity. This method's transition states missed our check against measurements: r²SCAN+rVV10 put 18 of 19, mostly of small molecules on silicon and metals, lower against the gas than experiments do, and was off by 0.38 eV on average (76% of their mean size, or 3.7 decades in a rate at 250 °C), and rev-vdW-DF2 by 0.30 eV (59%). A second check judged r²SCAN+rVV10's mean errors by pass marks that we fixed beforehand. Its measurements are mostly of small molecules, and its desorptions mostly of weakly bound ones, near 200 K. The 55 free-energy barriers to desorption from metals were 22% off, mostly too high, which passes, but is no better than guessing one value for all (rev-vdW-DF2 was 30% off, mostly too low, and misses). Without Au and Ag r²SCAN+rVV10's error is 32%, which would miss. The 31 on bare oxides and graphite were 18% off, which passes (rev-vdW-DF2 was 29% off, and misses). The 20 prefactors of desorption were 1.5 decades off, mostly too high, which only just passes, but is no better than guessing one value for all. The 16 free-energy barriers to a first reaction on metals were 26% off, mostly too low, which misses (rev-vdW-DF2 was 26% off, mostly too low, and misses). The 14 free-energy barriers to a layer's decomposition on metals were 51% off, mostly too high, which misses, and is no better than guessing one value for all (rev-vdW-DF2 was 50% off, and misses). The worst was four times too high, in a perfect layer that left its fragments no free site, and 3 more layers gave no value. The 10 chances that a precursor reacts at a collision were 4.2 decades off, too high in 8, which misses, and is no better than guessing one value for all (rev-vdW-DF2 was 4.0 decades off, too high in 8, and misses). About half of those references are our estimates from the dose that saturates a face, whereas the calculation is for its best site. The 12 chances that H₂ or CH₄ reacts at a collision with a metal were 1.6 decades off, too high in 12, which passes (rev-vdW-DF2 was 1.0 decades off, too high in 10, and passes). The 43 full layers' densities were 27% off, which misses. On metals the outcome was right for 42 of 43 molecules that react on heating, and 18 of 27 that leave whole, which misses. Another 5 of its slowest cases hadn't ended. No rate was checked for a precursor of Mo, Ru or Hf, on a native oxide, or for any precursor on a layer. The SiO₂ slab isn't in its lowest form. The values here count from the slab as it was prepared, unless they say otherwise.", "definitions": "Energies are electronic ones, in eV, with no zero-point term. A binding energy, a top and a reaction energy count from the surface and the molecule apart, and are negative where they lie lower. A reaction's top is its highest saddle, or what stands in for one, and its products may lie higher still. Its barrier is that top above the whole molecule's bound state, as it's given. No barrier was searched between that state and the gas or a path's start, so the desorption barrier is taken as the binding's size. A reaction's values are those of the site where its path was followed, and its product may lie lower at another. A table of the fastest reaction's rates takes each method's own fastest at each temperature. A star marks what is bound to the surface, and ·H a molecule or ligand that has taken up a hydrogen.", "rates": {"about": "Rates are by transition-state theory, from each named method's energies on r²SCAN+rVV10's structures, with a value for each temperature. The spread is the range of the methods' logarithms. rev-vdW-DF2 and optB88-vdW are close kin, so their agreement shows little. Gases are ideal, with their translation, rigid rotation, symmetry number and spin. Calculated vibrations are r²SCAN+rVV10's harmonic ones, of the whole molecule and of the surface's light atoms that it engages. A small imaginary one counts as real, and any under 50 cm⁻¹ is raised to that. Estimated vibrations come from a rule of ours, which turns a gas's rigid motions into soft vibrations and is fitted to calculated ones, so their prefactors are only typical ones. On 919 calculated states, most of them outside that fit, it misses the free energy's thermal part by 12% on average (about 13-fold in a rate at 280 °C), and by far more with bulky ligands, so it's shifted to match a like calculated state where there is one. Where H₂ meets a precursor's fragment, the estimate for a top or an added product is instead the median of the like calculated ones, which misses those by 7% on average. Every site is taken to cover 0.2 nm², to match the calculated one, to ignore its neighbours and to trap each molecule that strikes it while it's empty. Desorption follows from that by detailed balance. “At once” marks a constant over kT/h, about 10¹³ s⁻¹, where this theory fails and no spread is given. A reaction's rate is how fast an unreacted site is converted for good, if that were its only reaction. A product can fall back until its by-product leaves, or until a further step uses it up, which is assumed to take a second. Only the time that a site spends unreacted is counted, so a rate can exceed that step's. An H atom that splits off an arriving molecule on a metal is assumed not to return. The rate includes the wait for a molecule, so it can't exceed the collisions, and methods that all reach that limit may still differ on the barrier. Tunnelling, other conformers and a weakly bound molecule's free gliding are left out, so the spread isn't the whole error. These are single steps on an ideal face, and not rates of growth.", "celsius": [150, 250, 350], "pressures_Pa": {"precursor": 10, "co-reactant": 100}}, "surfaces": {"Mo(110)": {"is": "bare Mo(110)", "work_function_eV": {"r²SCAN+rVV10": 4.74}}, "SiO₂": {"is": "amorphous SiO₂ with 4.1 OH per nm²", "note": "This is one patch of 1.5 nm² of one glass, whose sites differ from each other and from other patches'. It has strained small rings, and hollows about 5 Å deep.", "slab's_band_edges_from_the_vacuum_eV": {"r²SCAN+rVV10": {"highest_filled": -8.15, "lowest_empty": -1.93}, "HSE06-D3(BJ)": {"highest_filled": -9.09, "lowest_empty": -1.75}}}}, "precursor_on_the_clean_surfaces": {"Mo(110)": {"cell": "1.12 nm², 64 atoms before the gas, 3×3 k-points and 510 eV", "doubts": ["Some of these results are doubtful; see the notes after them."], "whole_molecule": {"held_by": "4 bonds between its Ru and the face's Mo and 8 bonds between its C and the face's Mo", "shortest_distances_Å": {"its Ru to the face's Mo": 2.44, "its C to the face's Mo": 2.17}, "its_most_stretched_bond": "Ru–C, by 66%", "bader_charge_of_the_bound_molecule_e": -1.9, "binding_energy_eV": {"r²SCAN+rVV10": -5.4, "rev-vdW-DF2": -4.88, "optB88-vdW": -4.78, "spread": "0.62 eV (11%)"}, "vibrations": "calculated", "desorption": {"log10_prefactor_per_second_at_250_C": 20.3, "log10_rate_constant_per_second": {"r²SCAN+rVV10": [-45.9, -33.2, -24.6], "rev-vdW-DF2": [-39.6, -28.2, -20.4], "optB88-vdW": [-38.5, -27.3, -19.7], "spread": [7.4, 5.9, 4.9]}}}, "fastest_reaction_by_r²SCAN+rVV10_at_250_C": {"equation": "Ru(cymene)(chd) → C₁₆H₂₁Ru* + H*, by C–H scission", "doubts": ["Some of these results are doubtful; see the notes after them."], "sort": "scission of one of its C–H bonds", "lengths_at_its_top_Å": {"C–H, parting": 1.57}, "bader_charge_of_the_gas's_atoms_at_its_end_e": -2.53, "vibrations": "calculated", "log10_prefactor_per_second_at_250_C": 12.8, "notes_on_the_results": {"doubts": ["By r²SCAN+rVV10 at 250 °C its H could return within a second, so its rate holds only if that H is carried off.", "On its path the molecule comes near its periodic image, so the values include that contact."]}}, "other_reactions": [{"equation": "Ru(cymene)(chd) → Ru(cymene)* + chd*", "doubts": ["Some of these results are doubtful; see the notes after them."], "notes_on_the_results": {"doubts": ["One of its bonds parts where no saddle was located, so its saddle is that of another stage.", "On its path the molecule comes near its periodic image, so the values include that contact.", "Its reaction energy is that of a lower form of the product, to which no way was calculated."]}}, {"equation": "Ru(cymene)(chd) → Ru(chd)* + cymene*", "doubts": ["Some of these results are doubtful; see the notes after them."], "notes_on_the_results": {"doubts": ["At 250 °C its product mostly falls back.", "One of its bonds parts where no saddle was located, so its saddle is that of another stage.", "On its path the molecule comes near its periodic image, so the values include that contact.", "Its reaction energy is that of a lower form of the product, to which no way was calculated."]}}], "notes_on_the_results": {"doubts": ["The bound molecule comes within 2.1 Å of its periodic image, so its energy includes that contact.", "The bound molecule has a bond far longer than in the gas (Ru–C, by 66%), so it's only loosely called whole. Its binding, and the barriers that count from it, are those of a molecule that has already opened or partly come apart."]}}, "SiO₂": {"cell": "1.45 nm², 101 atoms before the gas, 1×1 k-points and 540 eV", "whole_molecule": {"held_by": "no bond or hydrogen bond, going by distances", "shortest_distances_Å": {"its Ru to the face's H": 2.72}, "its_most_stretched_bond": "Ru–C, by 3%", "bader_charge_of_the_bound_molecule_e": 0.1, "binding_energy_eV": {"r²SCAN+rVV10": -1.28, "rev-vdW-DF2": -1.12, "optB88-vdW": -1.56, "HSE06-D3(BJ)": -1.37, "ωB97M-V": -1.41, "spread": "0.44 eV (34%)"}, "vibrations": "calculated", "desorption": {"log10_prefactor_per_second_at_250_C": 19.0, "log10_rate_constant_per_second": {"r²SCAN+rVV10": [5.4, 8.0, 9.8], "rev-vdW-DF2": [7.2, 9.5, 11.0], "optB88-vdW": [2.0, 5.2, 7.4], "HSE06-D3(BJ)": [4.3, 7.1, 9.0], "ωB97M-V": [3.8, 6.8, 8.7], "spread": [5.2, 4.3, 3.6]}}}, "fastest_reaction_by_r²SCAN+rVV10_at_250_C": {"equation": "O–H* + Ru(cymene)(chd) → O–Ru(cymene)(chd·H)*", "doubts": ["Some of these results are doubtful; see the notes after them."], "sort": "addition of the face's O–H to its chd ligand and its Ru", "lengths_at_its_top_Å": {"O–H, parting": 2.16, "H–C, forming": 1.1, "Ru–O, forming": 3.05}, "bader_charge_of_the_gas's_atoms_at_its_end_e": 0.79, "vibrations": "calculated", "log10_prefactor_per_second_at_250_C": 12.0, "notes_on_the_results": {"doubts": ["By r²SCAN+rVV10 at 250 °C its product mostly falls back, so its rate rests on the assumed further step, and would be higher if that is quicker.", "Its saddle is very loose, or another motion's."]}}, "other_reactions": [{"equation": "O–H* + Ru(cymene)(chd) → O–Ru(chd)(cymene·H)*", "doubts": ["Some of these results are doubtful; see the notes after them."], "notes_on_the_results": {"doubts": ["At 250 °C its product mostly falls back.", "A path with a saddle 0.20 eV lower was passed over, for its poorer product or its other stages.", "Its reaction energy is that of a lower form of the product, to which no way was calculated."]}}, {"equation": "Ru(cymene)(chd) → Ru(cymene)* + chd, with further changes of bonds", "doubts": ["Some of these results are doubtful; see the notes after them."], "notes_on_the_results": {"doubts": ["Its saddle is very loose, or another motion's.", "Bonds other than its own changed too, and the energies include that."]}}]}}, "co_reactant_on_the_clean_surface": {"Mo(110)": {"cell": "1.12 nm², 64 atoms before the gas, 3×3 k-points and 510 eV", "whole_molecule": {"held_by": "2 bonds between its H and the face's Mo", "shortest_distances_Å": {"its H to the face's Mo": 1.88}, "its_most_stretched_bond": "H–H, by 17%", "bader_charge_of_the_bound_molecule_e": -0.17, "binding_energy_eV": {"r²SCAN+rVV10": -0.5, "rev-vdW-DF2": -0.4, "optB88-vdW": -0.35, "spread": "0.15 eV (30%)"}, "vibrations": "calculated", "desorption": {"log10_prefactor_per_second_at_250_C": 14.5, "log10_rate_constant_per_second": {"r²SCAN+rVV10": [9.2, 10.2, 10.9], "rev-vdW-DF2": [10.3, 11.1, 11.7], "optB88-vdW": [10.9, 11.6, 12.1], "spread": [1.7, 1.4, 1.2]}}}, "fastest_reaction_by_r²SCAN+rVV10_at_250_C": {"equation": "H₂ → H* + H*", "sort": "scission of its H–H bond", "lengths_at_its_top_Å": {"H–H, parting": 1.06}, "bader_charge_of_the_gas's_atoms_at_its_end_e": -0.98, "barrier_eV": {"r²SCAN+rVV10": 0.05, "rev-vdW-DF2": 0.07, "optB88-vdW": 0.08, "spread": "0.03 eV"}, "top_eV": {"r²SCAN+rVV10": -0.45, "rev-vdW-DF2": -0.34, "optB88-vdW": -0.27, "spread": "0.18 eV (40%)"}, "reaction_energy_eV": {"r²SCAN+rVV10": -1.62, "rev-vdW-DF2": -1.41, "optB88-vdW": -1.33, "spread": "0.29 eV (18%)"}, "vibrations": "calculated"}, "log10_rate_of_the_fastest_reaction_per_site_per_second": {"r²SCAN+rVV10": [6.3, 6.2, 6.2], "rev-vdW-DF2": [6.3, 6.2, 6.1], "optB88-vdW": [6.2, 6.2, 6.1], "spread": [0.1, 0.0, 0.1]}}}, "comparison": {"about": "These are calculated steps on ideal slabs, and no forecast of whether or where a film grows, even where the methods agree. A rule that we built on such steps called 22 of 50 published cases of selective deposition rightly (44%), where always saying “no selectivity” gets 25. What follows comes from the same states as the rates above. The precursor's uptake is how often an empty site gains it for at least a second. Where the bound molecule stays that long, every collision is assumed to count, less any that a calculated saddle before that state turns back. Otherwise it's the collisions times the chance of its likeliest reaction that leaves its central atom there. It has a range where a product can fall back or carry that atom off, or where the whole molecule, if it ignored its neighbours, would fill most sites but leaves within a second, as the further step that uses that state up takes a second or no time. Where r²SCAN+rVV10 has a by-product leave within that second, its calculated exit is the further step, and gives no range.", "log10_of_the_precursor's_uptake_on_Mo(110)_over_that_on_SiO₂": {"r²SCAN+rVV10": ["1.3 to 7.1", "2.3 to 9.6", "3.1 to 9.4"], "rev-vdW-DF2": ["3.1 to 9.8", "3.9 to 11.0", "4.4 to 10.2"], "optB88-vdW": ["0.0 to 4.1", "0.0 to 6.6", "0.4 to 6.4"], "spread": [5.7, 4.4, 4.0]}, "at_250_C": "By r²SCAN+rVV10, on Mo(110) the precursor binds by 5.4 eV and stays, and is assumed to be taken up at every collision, which is an upper limit, as any barrier on its way in is left out. On Mo(110) its bound state already has a bond far longer than in the gas, and so is partly reacted. On SiO₂ the precursor is taken up by reacting (O–H* + Ru(cymene)(chd) → O–Ru(cymene)(chd·H)*), at about 10^-5 s⁻¹, or at about 10^2 s⁻¹ if that product, which can fall back, is used up at once. On SiO₂ that reaction may have an easier way than the one that is given, so the rate may be too low. Its calculated uptake is at least tenfold faster on Mo(110) by r²SCAN+rVV10 and rev-vdW-DF2, but left undecided between the two by optB88-vdW."}, "run_times": {"about": "Measured hours of all the calculations that this pair draws on, most of which other records share. A card is a GPU.", "programs": ["dft", "dft", "PET-MAD-S 1.6.0", "dft-python", "simple-dftd3 1.7"], "r²SCAN+rVV10": {"core_hours": 2098.44}, "rev-vdW-DF2": {"core_hours": 78.43}, "optB88-vdW": {"core_hours": 85.95}, "HSE06-D3(BJ)": {"core_hours": 36.95, "card_hours": 0.09}, "ωB97M-V": {"core_hours": 254.81, "card_hours": 0.21}, "searches, and other runs": {"core_hours": 434.69, "card_hours": 0.32}}}